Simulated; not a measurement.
{"subject": "A step of wet etching: the Sc–O bond of Sc(OH)₂(H₂O)–OSi(OH)₃, attacked in water by HF₂⁻, with 3 further water molecules", "context": "The cluster is a free molecule that stands for one site of a silicate of Sc, with no lattice to hold it. A metal starts with at most four neighbours here, fewer than it has in many solids, and so may react far more easily than its film. Its levels include its uptake of water, which is taken to be fast, so they aren't like for like with a nonmetal's. It can take up only the case's own few waters, which it shares with any second metal, so it may still have too few. The etchant is met in buffered and dilute HF. Clusters and etchants are crossed systematically, so this needn't be a workable etch, and one step's rate isn't a film's etch rate.", "cluster_smiles": "O[Si](O)(O)[O:2][Sc:1]([OH])([OH])<-[OH2]", "etchant_smiles": "[F-:3].F", "numbered_atoms": "1 is the centre, 2 leaves it, and 3 or an atom like it attacks. Protons on N, O, S and halogens are free to move, so the names are of the starting forms.", "total_charge": -1, "method": {"search": "A learned potential (OrbMol-v2), with a correction for the solvent that we fitted to DFT, searched at random for the complexes, intermediates and saddles, with protons passing directly or by way of the other molecules. It kept only paths on which the named etchant breaks the named bond, though a water may bind the centre too, and which leave the cluster's other bonds whole. So an attack by another of the molecules, on another bond or on a capping group may be faster. It also left out structures with a further bridge to a metal, which can be much lower. Most of that search ran on a quicker network that we taught to copy the potential, which then refined the lowest. A second search tried more of the waters on each metal, and other ways of sharing them and their protons, at the minima and saddles of the likelier paths, and a third did so again at those that then seemed to decide the barrier. DFT converged those that seemed clearly lower, and ωB97M-V chose among them. B3LYP-D4 binds each of a metal's ligands about 10 kJ/mol more weakly than ωB97M-V. That, and its liking for H₃O⁺, were then allowed for in choosing those forms, the paths and the side wells. All structures are closed shells, so no path by way of radicals, or of the solid's own electrons and holes, was searched.", "structures_and_vibrations": "B3LYP-D4 in PySCF, in a C-PCM continuum of water with SMD's radii (but at least 2 Å for metals), then converged the lowest candidates, followed each saddle downhill to both its ends by relaxations in short steps, and gave the vibrations, by differences of its forces. Its basis is def2-SVP on H to F, and def2-TZVP on heavier atoms without the main groups' f functions, with diffuse functions on N, chalcogens and halogens. Every structure, vibration and energy here is from DFT or beyond. ", "energies": "Final energies are single points by PySCF, in the def2-TZVPD basis with density fitting, in SMD's continuum of water at 25 °C, with SMD18's radii for Br and I and at least 2 Å for each metal. Elements past Kr have def2's scalar-relativistic core potentials, and there is no other relativity, no spin–orbit coupling and no counterpoise correction. The second continuum is C-PCM, with 1.2 times the van der Waals radii (1.32 Å for H, and at least 2.4 Å for metals) and no surface tensions. The values in a vacuum are on the same structures. There most ions with two or more negative charges don't bind their last electrons, which only the basis holds in. CCSD(T) is a composite estimate of its basis limit in a vacuum, with ωB97M-V's solvation energy added: Hartree–Fock in quadruple zeta, MP2's correlation extrapolated from triple and quadruple zeta (both by PySCF), and Psi4's DLPNO-CCSD(T) less its local MP2 in triple zeta, with its normal cut-offs, but for a tight one on pairs and looser ones on triples. The bases are jun-cc-pV(n+d)Z for H, B to F and Al to Cl, cc-pwCVnZ for the d block, and aug-cc-pwCVnZ less its highest diffuse shell for the heavier p block, with core potentials from Cu on. The d block's outer cores and the heavier p block's d shells are correlated, and other cores are frozen. On 14 small reactions of ours, the local approximation was 0.014 eV (0.6% of their mean size) from canonical CCSD(T) on average, and at most 0.04 eV (3%), and bound every complex a little too weakly.", "charges_and_bond_orders": "Charges, Wiberg's bond orders (both in intrinsic atomic orbitals) and frontier levels are ωB97M-V's in SMD. Atoms are numbered by their lines in that point's own structure, and angles are in degrees.", "free_energies": "A free energy adds to each method's energy the zero-point and thermal terms of a rigid rotor and harmonic oscillator, with Grimme's free-rotor entropy for soft modes, at 1 mol/L. Each state is the lowest arrangement that was found for it, with no symmetry number or entropy of conformers, so values are for one bond. Changes of conformer and of hydrogen bonds, the moves of protons away from an intermediate's centre or within the reactants' and products' complexes, and a metal's uptake of water are all taken to be fast.", "barriers_and_rates": "The barrier is the largest rise in free energy along the path, from the separate reactants, their complex, or any intermediate that is reached before that rise's top. B3LYP-D4, with estimated thermal terms, judges which minima off the path are so reached. But where such a minimum seemed deep enough to raise the barrier, and its way in lay within about 30 kJ/mol of that top, ωB97M-V at 25 °C settles it for all methods. Every method's barrier is along the path that is lowest by ωB97M-V, which needn't be its own lowest. Rates are Eyring's, with no tunnelling or recrossing. The continuum is that of pure water at 25 °C at every temperature, which is a rough stand-in for a hot or concentrated bath, and its own entropy is counted in the energy. Bringing molecules together costs a gas's entropy here, so a barrier from the separate reactants probably grows too fast with temperature, by roughly 15 kJ/mol in 100 K, and these rates give no reliable activation energy."}, "known_errors": "These calculations missed their check against measurements, in every method. On 31 measured rates of molecules in water, ωB97M-V's barriers are 13 kJ/mol (17%) off on average, which is over a hundredfold in rate. It orders 49 of 53 clearly different pairs of molecules' rates rightly, but its differences are about as far off as the measured ones are large. Against 19 etch rates of Si, Ge and their compounds, each taken as one site's barrier, it's 27 kJ/mol (30%) off, and orders only 16 of 21 clear pairs rightly, so it doesn't predict selectivities. Its 22 activation energies are 30 kJ/mol (51%) too low on average. No molecule tested an oxidation, fluoride's attack on Si, or any bond of Si or Ge but Si–O, and nothing tested HfO₂, ZrO₂, a low-k film or any III–V compound but AlN. For metals, ωB97M-V's barriers are 15 kJ/mol (29%) too low on average for eight exchanges on dissolved Al and Ga. Against nine etch rates of metals' oxides they are 44 (54%) too low, and order only 8 of 14 clear pairs rightly. In our own tests, three new searches in place of the one, with an earlier and less thorough way of following them up, moved 102 barriers by 4 kJ/mol (6%) on average, 13 of them by over 10, and by at most 26. Converging and vibrating the structures again in a triple-zeta basis on every atom moved 21 smaller cases' barriers by 1.2 kJ/mol (1.4%) on average, and by at most 4. The forces leave out the grid's response. Adding it, on a finer grid, moved 34 structures' free energies by 0.3 kJ/mol on average (0.4% of a typical barrier), and by at most 3.", "separate_reactants": {"about": "The zero of every level is the cluster alone at 1 mol/L, and the etchant together with its waters at 1 mol/L, each in the continuum. Its metal has taken up no more water there, so the other levels include any that it then binds. The etchant's waters are arranged as in a further search, for forms with fewer hydrogen bonds, whose softer vibrations lower the free energy. ", "cluster": {"centre": "Sc6", "centre's_charge": 1.48, "centre's_neighbours": [{"atoms": "Sc6–O5", "group": "O(Si), which leaves", "length_ang": 1.986, "bond_order": 0.64, "charge": -1.02, "hydrogen_bonds_accepted": 0}, {"atoms": "Sc6–O7", "group": "OH", "length_ang": 1.944, "bond_order": 0.8, "charge": -0.92, "hydrogen_bonds_accepted": 0, "angle_from_the_leaving_atom": 112}, {"atoms": "Sc6–O8", "group": "OH", "length_ang": 1.941, "bond_order": 0.8, "charge": -0.92, "hydrogen_bonds_accepted": 0, "angle_from_the_leaving_atom": 113}, {"atoms": "Sc6–O9", "group": "OH₂", "length_ang": 2.166, "bond_order": 0.34, "charge": -0.72, "hydrogen_bonds_accepted": 0, "angle_from_the_leaving_atom": 92}], "highest_filled_eV": -10.788, "lowest_empty_eV": 0.459}, "etchant_with_its_waters": {"molecules": "HF₂⁻ + 3 H₂O", "highest_filled_eV": -11.33, "imaginary_modes_counted_as_real_per_cm": ["52i"]}}, "mechanism": "binding first: the metal takes a new group, beside its waters or in place of one, and the bond breaks afterwards", "lowest_path_found": [{"point": "the reactants' complex", "molecules": "ScSiH₁₂O₉⁺ + 2 F⁻ + H₂O", "free_energy_at_25_C_kJ_per_mol": {"ωB97M-V": -59.3, "PBE0-D3(BJ)": -52.0, "r²SCAN-D4": -68.6, "LC-ωPBE-D3(BJ)": -51.4, "ωB97M-V in C-PCM": -71.6}, "energy_without_thermal_terms_by_ωB97M-V_kJ_per_mol": -160.0, "centre": "Sc6", "centre's_charge": 1.34, "centre's_neighbours": [{"atoms": "Sc6–O5", "group": "O(Si), which leaves", "length_ang": 1.98, "bond_order": 0.7, "charge": -0.99, "hydrogen_bonds_accepted": 0}, {"atoms": "Sc6–O7", "group": "OH₂", "length_ang": 2.276, "bond_order": 0.27, "charge": -0.71, "hydrogen_bonds_accepted": 0, "angle_from_the_leaving_atom": 170}, {"atoms": "Sc6–O8", "group": "OH", "length_ang": 1.967, "bond_order": 0.8, "charge": -0.9, "hydrogen_bonds_accepted": 0, "angle_from_the_leaving_atom": 103}, {"atoms": "Sc6–O9", "group": "OH₂", "length_ang": 2.214, "bond_order": 0.33, "charge": -0.74, "hydrogen_bonds_accepted": 0, "angle_from_the_leaving_atom": 91}, {"atoms": "Sc6–O12", "group": "OH₂", "length_ang": 2.248, "bond_order": 0.29, "charge": -0.78, "hydrogen_bonds_accepted": 0, "angle_from_the_leaving_atom": 91}, {"atoms": "Sc6–O13", "group": "OH₂", "length_ang": 2.179, "bond_order": 0.36, "charge": -0.72, "hydrogen_bonds_accepted": 0, "angle_from_the_leaving_atom": 95}]}, {"point": "saddle 1", "what": "Between the two ends of its descents, Sc6–F11 forms.", "unstable_mode_per_cm": "109i", "that_mode_mostly_changes": ["Sc6–F11"], "free_energy_at_25_C_kJ_per_mol": {"ωB97M-V": -38.7, "PBE0-D3(BJ)": -22.6, "r²SCAN-D4": -47.7, "LC-ωPBE-D3(BJ)": -24.5, "ωB97M-V in C-PCM": -48.4}, "energy_without_thermal_terms_by_ωB97M-V_kJ_per_mol": -152.9, "centre": "Sc6", "centre's_charge": 1.35, "centre's_neighbours": [{"atoms": "Sc6–O5", "group": "O(Si), which leaves", "length_ang": 1.997, "bond_order": 0.65, "charge": -1.01, "hydrogen_bonds_accepted": 0}, {"atoms": "Sc6–O7", "group": "OH₂", "length_ang": 2.278, "bond_order": 0.27, "charge": -0.75, "hydrogen_bonds_accepted": 0, "angle_from_the_leaving_atom": 94}, {"atoms": "Sc6–O8", "group": "OH", "length_ang": 1.983, "bond_order": 0.77, "charge": -0.92, "hydrogen_bonds_accepted": 0, "angle_from_the_leaving_atom": 104}, {"atoms": "Sc6–O9", "group": "OH₂", "length_ang": 2.288, "bond_order": 0.27, "charge": -0.73, "hydrogen_bonds_accepted": 0, "angle_from_the_leaving_atom": 90}, {"atoms": "Sc6–F11", "group": "F", "length_ang": 2.604, "bond_order": 0.15, "charge": -0.67, "hydrogen_bonds_accepted": 3, "angle_from_the_leaving_atom": 81}, {"atoms": "Sc6–O12", "group": "OH₂", "length_ang": 2.261, "bond_order": 0.32, "charge": -0.73, "hydrogen_bonds_accepted": 0, "angle_from_the_leaving_atom": 89}, {"atoms": "Sc6–O13", "group": "OH₂", "length_ang": 2.237, "bond_order": 0.3, "charge": -0.73, "hydrogen_bonds_accepted": 0, "angle_from_the_leaving_atom": 164}]}, {"point": "intermediate 1", "what": "an intermediate with the bond whole, and a new group other than water on the metal", "molecules": "ScSiH₁₀O₈F + F⁻ + 2 H₂O", "free_energy_at_25_C_kJ_per_mol": {"ωB97M-V": -85.9, "PBE0-D3(BJ)": -77.2, "r²SCAN-D4": -94.0, "LC-ωPBE-D3(BJ)": -78.1, "ωB97M-V in C-PCM": -105.7}, "energy_without_thermal_terms_by_ωB97M-V_kJ_per_mol": -190.6, "centre": "Sc6", "centre's_charge": 1.37, "centre's_neighbours": [{"atoms": "Sc6–O5", "group": "O(Si), which leaves", "length_ang": 2.077, "bond_order": 0.49, "charge": -1.03, "hydrogen_bonds_accepted": 1}, {"atoms": "Sc6–O7", "group": "OH₂", "length_ang": 2.227, "bond_order": 0.32, "charge": -0.72, "hydrogen_bonds_accepted": 0, "angle_from_the_leaving_atom": 86}, {"atoms": "Sc6–O8", "group": "OH", "length_ang": 2.017, "bond_order": 0.64, "charge": -0.9, "hydrogen_bonds_accepted": 1, "angle_from_the_leaving_atom": 90}, {"atoms": "Sc6–O9", "group": "OH₂", "length_ang": 2.205, "bond_order": 0.34, "charge": -0.74, "hydrogen_bonds_accepted": 0, "angle_from_the_leaving_atom": 92}, {"atoms": "Sc6–F11", "group": "F", "length_ang": 1.962, "bond_order": 0.61, "charge": -0.64, "hydrogen_bonds_accepted": 0, "angle_from_the_leaving_atom": 170}, {"atoms": "Sc6–O13", "group": "OH₂", "length_ang": 2.246, "bond_order": 0.3, "charge": -0.74, "hydrogen_bonds_accepted": 0, "angle_from_the_leaving_atom": 85}]}, {"point": "saddle 2", "what": "Between the two ends of its descents, Sc6–F11 forms.", "unstable_mode_per_cm": "64i", "that_mode_mostly_changes": ["Sc6–F11"], "free_energy_at_25_C_kJ_per_mol": {"ωB97M-V": -52.2, "PBE0-D3(BJ)": -50.4, "r²SCAN-D4": -62.9, "LC-ωPBE-D3(BJ)": -46.3, "ωB97M-V in C-PCM": -69.2}, "energy_without_thermal_terms_by_ωB97M-V_kJ_per_mol": -152.0, "centre": "Sc6", "centre's_charge": 1.38, "centre's_neighbours": [{"atoms": "Sc6–O5", "group": "O(Si), which leaves", "length_ang": 2.008, "bond_order": 0.59, "charge": -1.03, "hydrogen_bonds_accepted": 0}, {"atoms": "Sc6–O7", "group": "OH", "length_ang": 1.955, "bond_order": 0.81, "charge": -0.91, "hydrogen_bonds_accepted": 0, "angle_from_the_leaving_atom": 106}, {"atoms": "Sc6–O8", "group": "OH₂", "length_ang": 2.23, "bond_order": 0.31, "charge": -0.73, "hydrogen_bonds_accepted": 0, "angle_from_the_leaving_atom": 89}, {"atoms": "Sc6–O9", "group": "OH₂", "length_ang": 2.187, "bond_order": 0.35, "charge": -0.75, "hydrogen_bonds_accepted": 0, "angle_from_the_leaving_atom": 91}, {"atoms": "Sc6–F10", "group": "F", "length_ang": 1.957, "bond_order": 0.59, "charge": -0.65, "hydrogen_bonds_accepted": 0, "angle_from_the_leaving_atom": 147}, {"atoms": "Sc6–F11", "group": "F", "length_ang": 3.23, "bond_order": 0.06, "charge": -0.66, "hydrogen_bonds_accepted": 3, "angle_from_the_leaving_atom": 75}]}, {"point": "intermediate 2", "what": "an intermediate with the bond whole, and a new group other than water on the metal", "molecules": "ScSiH₈O₇F₂⁻ + 3 H₂O", "free_energy_at_25_C_kJ_per_mol": {"ωB97M-V": -106.2, "PBE0-D3(BJ)": -95.4, "r²SCAN-D4": -112.2, "LC-ωPBE-D3(BJ)": -96.4, "ωB97M-V in C-PCM": -127.5}, "energy_without_thermal_terms_by_ωB97M-V_kJ_per_mol": -211.1, "centre": "Sc6", "centre's_charge": 1.38, "centre's_neighbours": [{"atoms": "Sc6–O5", "group": "O(Si), which leaves", "length_ang": 2.093, "bond_order": 0.46, "charge": -1.03, "hydrogen_bonds_accepted": 1}, {"atoms": "Sc6–O7", "group": "OH", "length_ang": 2.065, "bond_order": 0.54, "charge": -0.88, "hydrogen_bonds_accepted": 2, "angle_from_the_leaving_atom": 89}, {"atoms": "Sc6–O8", "group": "OH₂", "length_ang": 2.272, "bond_order": 0.29, "charge": -0.73, "hydrogen_bonds_accepted": 0, "angle_from_the_leaving_atom": 87}, {"atoms": "Sc6–O9", "group": "OH₂", "length_ang": 2.286, "bond_order": 0.27, "charge": -0.74, "hydrogen_bonds_accepted": 0, "angle_from_the_leaving_atom": 83}, {"atoms": "Sc6–F10", "group": "F", "length_ang": 1.989, "bond_order": 0.54, "charge": -0.61, "hydrogen_bonds_accepted": 1, "angle_from_the_leaving_atom": 94}, {"atoms": "Sc6–F11", "group": "F", "length_ang": 1.971, "bond_order": 0.59, "charge": -0.65, "hydrogen_bonds_accepted": 0, "angle_from_the_leaving_atom": 169}]}, {"point": "saddle 3", "what": "Between the two ends of its descents, H19 moves from O8 to O14 and H27 moves from O14 to O5.", "unstable_mode_per_cm": "1030i", "that_mode_mostly_changes": ["O14–H19", "O8–H19", "O14–H27"], "free_energy_at_25_C_kJ_per_mol": {"ωB97M-V": -77.7, "PBE0-D3(BJ)": -78.3, "r²SCAN-D4": -99.0, "LC-ωPBE-D3(BJ)": -74.8, "ωB97M-V in C-PCM": -102.6}, "energy_without_thermal_terms_by_ωB97M-V_kJ_per_mol": -163.6, "centre": "Sc6", "centre's_charge": 1.4, "centre's_neighbours": [{"atoms": "Sc6–O5", "group": "OH(Si), which leaves", "length_ang": 2.245, "bond_order": 0.29, "charge": -0.93, "hydrogen_bonds_accepted": 0}, {"atoms": "Sc6–O7", "group": "OH", "length_ang": 2.084, "bond_order": 0.49, "charge": -0.87, "hydrogen_bonds_accepted": 2, "angle_from_the_leaving_atom": 85}, {"atoms": "Sc6–O8", "group": "OH₂", "length_ang": 2.153, "bond_order": 0.41, "charge": -0.82, "hydrogen_bonds_accepted": 0, "angle_from_the_leaving_atom": 83}, {"atoms": "Sc6–O9", "group": "OH₂", "length_ang": 2.272, "bond_order": 0.28, "charge": -0.74, "hydrogen_bonds_accepted": 0, "angle_from_the_leaving_atom": 84}, {"atoms": "Sc6–F10", "group": "F", "length_ang": 1.982, "bond_order": 0.55, "charge": -0.6, "hydrogen_bonds_accepted": 1, "angle_from_the_leaving_atom": 90}, {"atoms": "Sc6–F11", "group": "F", "length_ang": 1.946, "bond_order": 0.64, "charge": -0.63, "hydrogen_bonds_accepted": 0, "angle_from_the_leaving_atom": 173}], "other_changing_bonds": [{"atoms": "O5–H27", "length_ang": 1.116, "bond_order": 0.51}, {"atoms": "O8–H19", "length_ang": 1.196, "bond_order": 0.43}, {"atoms": "O14–H19", "length_ang": 1.226, "bond_order": 0.41}, {"atoms": "O14–H27", "length_ang": 1.33, "bond_order": 0.32}]}, {"point": "intermediate 3", "what": "an intermediate with the bond whole, and a new group other than water on the metal", "molecules": "ScSiH₈O₇F₂⁻ + 3 H₂O", "free_energy_at_25_C_kJ_per_mol": {"ωB97M-V": -83.4, "PBE0-D3(BJ)": -77.2, "r²SCAN-D4": -94.1, "LC-ωPBE-D3(BJ)": -75.9, "ωB97M-V in C-PCM": -104.1}, "energy_without_thermal_terms_by_ωB97M-V_kJ_per_mol": -182.8, "centre": "Sc6", "centre's_charge": 1.4, "centre's_neighbours": [{"atoms": "Sc6–O5", "group": "OH(Si), which leaves", "length_ang": 2.267, "bond_order": 0.27, "charge": -0.88, "hydrogen_bonds_accepted": 0}, {"atoms": "Sc6–O7", "group": "OH₂", "length_ang": 2.236, "bond_order": 0.31, "charge": -0.75, "hydrogen_bonds_accepted": 0, "angle_from_the_leaving_atom": 82}, {"atoms": "Sc6–O8", "group": "OH", "length_ang": 2.022, "bond_order": 0.63, "charge": -0.91, "hydrogen_bonds_accepted": 1, "angle_from_the_leaving_atom": 87}, {"atoms": "Sc6–O9", "group": "OH₂", "length_ang": 2.241, "bond_order": 0.3, "charge": -0.74, "hydrogen_bonds_accepted": 0, "angle_from_the_leaving_atom": 85}, {"atoms": "Sc6–F10", "group": "F", "length_ang": 1.942, "bond_order": 0.64, "charge": -0.62, "hydrogen_bonds_accepted": 0, "angle_from_the_leaving_atom": 172}, {"atoms": "Sc6–F11", "group": "F", "length_ang": 1.987, "bond_order": 0.53, "charge": -0.61, "hydrogen_bonds_accepted": 1, "angle_from_the_leaving_atom": 87}]}, {"point": "saddle 4", "what": "Between the two ends of its descents, Sc6–O5 breaks.", "unstable_mode_per_cm": "48i", "that_mode_mostly_changes": ["O5–Sc6"], "free_energy_at_25_C_kJ_per_mol": {"ωB97M-V": -60.2, "PBE0-D3(BJ)": -57.1, "r²SCAN-D4": -73.1, "LC-ωPBE-D3(BJ)": -52.2, "ωB97M-V in C-PCM": -86.0}, "energy_without_thermal_terms_by_ωB97M-V_kJ_per_mol": -165.1, "centre": "Sc6", "centre's_charge": 1.42, "centre's_neighbours": [{"atoms": "Sc6–O5", "group": "OH(Si), which leaves", "length_ang": 2.801, "bond_order": 0.1, "charge": -0.93, "hydrogen_bonds_accepted": 0}, {"atoms": "Sc6–O7", "group": "OH", "length_ang": 2.082, "bond_order": 0.48, "charge": -0.9, "hydrogen_bonds_accepted": 2, "angle_from_the_leaving_atom": 62}, {"atoms": "Sc6–O8", "group": "OH₂", "length_ang": 2.235, "bond_order": 0.31, "charge": -0.75, "hydrogen_bonds_accepted": 0, "angle_from_the_leaving_atom": 78}, {"atoms": "Sc6–O9", "group": "OH", "length_ang": 2.04, "bond_order": 0.58, "charge": -0.9, "hydrogen_bonds_accepted": 1, "angle_from_the_leaving_atom": 84}, {"atoms": "Sc6–F10", "group": "F", "length_ang": 1.997, "bond_order": 0.51, "charge": -0.61, "hydrogen_bonds_accepted": 1, "angle_from_the_leaving_atom": 88}, {"atoms": "Sc6–F11", "group": "F", "length_ang": 1.922, "bond_order": 0.67, "charge": -0.61, "hydrogen_bonds_accepted": 0, "angle_from_the_leaving_atom": 167}]}, {"point": "the products' complex", "molecules": "ScH₆O₄F₂⁻ + SiH₄O₄ + 2 H₂O", "free_energy_at_25_C_kJ_per_mol": {"ωB97M-V": -87.1, "PBE0-D3(BJ)": -79.2, "r²SCAN-D4": -97.3, "LC-ωPBE-D3(BJ)": -77.6, "ωB97M-V in C-PCM": -109.5}, "energy_without_thermal_terms_by_ωB97M-V_kJ_per_mol": -189.8, "centre": "Sc6", "centre's_charge": 1.4, "centre's_neighbours": [{"atoms": "Sc6–O5", "group": "OH(Si), which leaves", "length_ang": 4.024, "bond_order": 0, "charge": -0.97, "hydrogen_bonds_accepted": 0}, {"atoms": "Sc6–O7", "group": "OH", "length_ang": 2.072, "bond_order": 0.52, "charge": -0.86, "hydrogen_bonds_accepted": 2}, {"atoms": "Sc6–O8", "group": "OH", "length_ang": 2.1, "bond_order": 0.46, "charge": -0.88, "hydrogen_bonds_accepted": 2}, {"atoms": "Sc6–O9", "group": "OH₂", "length_ang": 2.278, "bond_order": 0.28, "charge": -0.73, "hydrogen_bonds_accepted": 0}, {"atoms": "Sc6–F10", "group": "F", "length_ang": 1.967, "bond_order": 0.6, "charge": -0.65, "hydrogen_bonds_accepted": 0}, {"atoms": "Sc6–F11", "group": "F", "length_ang": 1.987, "bond_order": 0.54, "charge": -0.61, "hydrogen_bonds_accepted": 1}, {"atoms": "Sc6–O14", "group": "OH₂", "length_ang": 2.282, "bond_order": 0.27, "charge": -0.74, "hydrogen_bonds_accepted": 0}]}], "barrier": {"at_25_C_kJ_per_mol": {"ωB97M-V": 46.0, "PBE0-D3(BJ)": 38.2, "r²SCAN-D4": 39.1, "LC-ωPBE-D3(BJ)": 44.2, "ωB97M-V in C-PCM": 41.6}, "range_over_the_methods_kJ_per_mol": 7.8, "that_range_as_percent_of_ωB97M-V's_barrier": 17, "by_ωB97M-V_it_runs": "from intermediate 2 to saddle 4", "its_parts_by_ωB97M-V_kJ_per_mol": {"energy_in_a_vacuum": 25.8, "the_continuum": 20.1, "zero_point_energy": -3.5, "thermal_enthalpy": -3.7, "minus_T_times_entropy": 7.3}, "the_same_rise_by_the_structures'_B3LYP-D4_kJ_per_mol": 42.5}, "rates": [{"celsius": 25, "barrier_by_ωB97M-V_kJ_per_mol": 46.0, "log10_of_the_rate_per_second_with_1_mol_per_L_of_etchant": {"ωB97M-V": 4.7, "PBE0-D3(BJ)": 6.1, "r²SCAN-D4": 5.9, "LC-ωPBE-D3(BJ)": 5.1, "ωB97M-V in C-PCM": 5.5}}, {"celsius": 80, "barrier_by_ωB97M-V_kJ_per_mol": 47.3, "log10_of_the_rate_per_second_with_1_mol_per_L_of_etchant": {"ωB97M-V": 5.9, "PBE0-D3(BJ)": 7.0, "r²SCAN-D4": 6.9, "LC-ωPBE-D3(BJ)": 6.1, "ωB97M-V in C-PCM": 6.5}}], "net_reaction": {"about": "That bond's reaction with the neutral reagent, between separate molecules in the continuum with no explicit water, each at 1 mol/L but for water, which is pure. Against eight measured equilibria, ωB97M-V's net reactions are 28 kJ/mol (109%) too favourable for the four in which HF replaces a borate's OH, and 6 (47%) off on average for the rest. Against the NBS tables (Wagman et al., J. Phys. Chem. Ref. Data 11, Suppl. 2, 1982), ωB97M-V in SMD hydrates a lone HF 14 kJ/mol (43%) too weakly, and a water 4 kJ/mol (16%) too strongly, which by itself makes the side with HF too high.", "smiles": "F + O[Si](O)(O)[O][Sc]([OH])([OH])<-[OH2] >> O[Si](O)(O)O + [OH][Sc]([OH])(<-[OH2])[F]", "free_energy_at_25_C_kJ_per_mol": {"ωB97M-V": -47.8, "PBE0-D3(BJ)": -45.4, "r²SCAN-D4": -49.4, "LC-ωPBE-D3(BJ)": -49.5, "CCSD(T)": -42.9, "ωB97M-V in C-PCM": -39.5}, "energy_without_thermal_terms_by_ωB97M-V_kJ_per_mol": -34.9}, "other_saddles_or_held_points": {"about": "These are the structures' own B3LYP-D4 energies, with no thermal terms, above the reactants' complex. None is on the paths above.", "list": [{"between": ["the products' complex", "intermediate 2"], "is_a_saddle": true, "energy_kJ_per_mol": 1.2, "changing_bonds_ang": ["O–Sc 3.12"]}, {"between": ["intermediate 1", "an intermediate with the bond whole, and a new group other than water on the metal"], "is_a_saddle": true, "energy_kJ_per_mol": 11.9, "changing_bonds_ang": ["O–H 1.18", "O–H 1.25", "O–H 1.18", "O–H 1.24"]}, {"between": ["the products' complex", "an intermediate with the bond whole, and a new group other than water on the metal"], "is_a_saddle": true, "energy_kJ_per_mol": 15.8, "changing_bonds_ang": ["O–Sc 3.19"]}]}, "starts_in_the_search": 10336, "series": ["M(OH)₂(H₂O)–OSi(OH)₃, in which what changes is the element M", "Sc(OH)₂(H₂O)–OSi(OH)₃ with each etchant"], "structures_ang": {"the separate cluster": ["O -0.132 0.197 2.012", "Si 0.941 1.092 1.107", "O 0.708 2.700 1.350", "O 2.470 0.918 1.681", "O 0.716 0.595 -0.393", "Sc -0.360 -0.673 -1.479", "O 0.755 -2.048 -2.282", "O -1.607 0.225 -2.665", "O -1.371 -1.436 0.277", "H -0.171 0.307 2.974", "H -0.132 3.085 1.061", "H 2.876 0.041 1.634", "H 0.630 -2.492 -3.133", "H -1.900 -0.051 -3.544", "H -2.337 -1.528 0.316", "H -1.086 -0.931 1.083"], "the reactants' complex": ["O 2.508 0.312 1.612", "Si 2.109 -1.088 0.845", "O 3.542 -1.797 0.422", "O 1.354 -2.113 1.889", "O 1.250 -0.839 -0.489", "Sc -0.533 -0.335 -1.188", "O -2.679 0.300 -1.600", "O -0.445 -0.922 -3.063", "O -1.395 -2.240 -0.461", "F 0.499 1.851 2.126", "F -1.244 -1.955 2.030", "O -1.172 0.380 0.846", "O 0.009 1.726 -1.641", "O 0.786 3.457 0.166", "H 1.749 0.918 1.853", "H 4.175 -1.987 1.129", "H 0.361 -2.056 1.975", "H -3.201 -0.205 -2.243", "H -1.133 -0.848 -3.738", "H -2.286 -2.469 -0.765", "H -1.414 -2.256 0.553", "H 0.715 2.881 0.987", "H -1.283 -0.417 1.431", "H -0.545 0.986 1.343", "H 0.319 2.407 -0.963", "H -0.516 2.206 -2.299", "H -3.258 0.436 -0.833", "H 1.728 3.668 0.076"], "saddle 1": ["O 1.574 -0.794 2.311", "Si 2.423 -0.511 0.925", "O 3.141 0.970 0.945", "O 3.659 -1.609 0.999", "O 1.457 -0.678 -0.345", "Sc -0.381 -0.171 -0.940", "O -0.521 1.602 0.484", "O -0.485 -0.855 -2.799", "O -1.109 -2.289 -0.472", "F 1.644 2.849 -0.043", "F -0.930 -0.780 1.531", "O 0.486 1.640 -1.980", "O -2.565 0.309 -1.003", "O -3.368 0.125 1.543", "H 0.596 -0.822 2.145", "H 2.600 1.721 0.569", "H 4.408 -1.465 0.403", "H 0.300 2.176 0.462", "H -0.275 -0.303 -3.564", "H -1.097 -2.134 0.503", "H -0.464 -2.990 -0.650", "H -2.470 -0.280 1.684", "H 1.040 2.188 -1.346", "H 1.049 1.441 -2.743", "H -3.092 -0.242 -1.601", "H -3.022 0.278 -0.116", "H -0.594 1.207 1.368", "H -4.004 -0.582 1.730"], "intermediate 1": ["O -3.303 -0.887 -0.598", "Si -1.922 -0.943 0.316", "O -1.507 -2.525 0.199", "O -2.312 -0.537 1.868", "O -0.765 0.049 -0.203", "Sc 0.719 1.098 0.803", "O 0.057 2.877 -0.361", "O -0.513 1.350 2.380", "O 1.535 -0.750 1.688", "F 1.035 -2.897 0.483", "F 2.213 2.189 1.457", "O 1.722 -1.939 -1.818", "O 2.023 0.550 -0.942", "O -1.232 1.588 -2.328", "H -3.826 -0.074 -0.542", "H -0.535 -2.721 0.321", "H -1.704 0.177 2.220", "H 0.718 3.547 -0.594", "H -0.197 1.607 3.256", "H 1.314 -0.883 2.622", "H 1.352 -1.636 1.224", "H -1.102 0.882 -1.635", "H 1.442 -2.374 -0.962", "H 0.951 -2.005 -2.402", "H 1.924 -0.375 -1.317", "H 2.976 0.708 -0.856", "H -0.672 1.321 -3.073", "H -0.390 2.603 -1.207"], "saddle 2": ["O -0.112 0.603 -2.947", "Si 0.196 1.406 -1.516", "O 0.053 3.029 -1.814", "O 1.761 1.227 -1.084", "O -0.833 0.831 -0.446", "Sc -1.245 -0.341 1.131", "O -3.194 -0.478 1.211", "O -1.015 1.438 2.455", "O -0.819 -2.137 -0.042", "F -0.562 -1.338 2.670", "F 1.978 -0.152 1.036", "O -1.273 -1.861 -2.686", "O 1.575 1.492 2.965", "O 1.792 -2.611 0.312", "H 0.434 0.810 -3.719", "H -0.773 3.332 -2.219", "H 1.899 0.674 -0.254", "H 0.130 -2.425 0.062", "H -0.050 1.568 2.702", "H -3.768 -0.079 0.543", "H -0.986 -2.074 -1.021", "H -1.307 2.278 2.068", "H -0.833 -0.996 -2.871", "H -0.789 -2.511 -3.217", "H 2.028 2.320 2.744", "H 1.799 0.857 2.221", "H 1.985 -3.186 1.068", "H 1.929 -1.677 0.646"], "intermediate 2": ["O 2.007 -0.728 -2.435", "Si 1.763 -0.311 -0.852", "O 2.870 -1.270 -0.101", "O 2.142 1.282 -0.648", "O 0.263 -0.568 -0.338", "Sc -1.052 0.449 0.934", "O -0.092 2.211 0.446", "O -2.156 -1.522 1.169", "O -2.326 0.632 -0.954", "F 0.009 0.033 2.565", "F -2.558 1.260 1.912", "O 2.398 -1.100 2.586", "O -0.883 2.630 -2.067", "O -0.925 -2.893 -0.788", "H 1.510 -0.226 -3.097", "H 2.789 -1.257 0.886", "H 1.395 1.778 -0.206", "H -0.129 2.971 1.044", "H -1.855 -2.187 0.494", "H -3.246 0.908 -0.821", "H -1.914 1.328 -1.531", "H -3.124 -1.504 1.127", "H 3.002 -0.487 3.032", "H 1.513 -0.656 2.613", "H -0.501 2.595 -1.142", "H -0.173 2.310 -2.644", "H -0.371 -2.063 -0.704", "H -0.356 -3.614 -0.480"], "saddle 3": ["O 2.021 -0.795 -2.501", "Si 1.803 -0.411 -0.915", "O 2.835 -1.435 -0.169", "O 2.145 1.159 -0.639", "O 0.261 -0.656 -0.420", "Sc -1.104 0.453 0.976", "O 0.000 2.137 0.440", "O -2.169 -1.418 1.007", "O -2.341 0.815 -0.895", "F 0.041 -0.086 2.502", "F -2.442 1.397 2.027", "O 2.302 -1.458 2.481", "O -0.916 2.845 -1.939", "O -0.954 -2.757 -0.583", "H 1.601 -0.222 -3.158", "H 2.723 -1.482 0.817", "H 1.382 1.655 -0.194", "H 0.107 2.832 1.105", "H -1.654 -2.181 0.243", "H -1.950 1.546 -1.444", "H -2.438 0.053 -1.485", "H -3.121 -1.398 0.835", "H 2.948 -0.965 3.009", "H 1.466 -0.930 2.536", "H -0.507 2.730 -1.031", "H -1.357 3.707 -1.919", "H -0.195 -1.665 -0.561", "H -0.486 -3.472 -0.126"], "intermediate 3": ["O 1.780 -0.787 -2.566", "Si 1.648 -0.188 -1.030", "O 2.843 -0.999 -0.250", "O 1.655 1.396 -0.922", "O 0.185 -0.697 -0.375", "Sc -1.315 0.180 1.082", "O 0.120 1.895 1.061", "O -2.501 -1.398 0.641", "O -2.131 1.261 -0.703", "F -2.499 1.165 2.264", "F -0.241 -0.658 2.530", "O 2.385 -0.990 2.425", "O -0.348 2.468 -2.271", "O -0.861 -3.149 -0.443", "H 1.266 -0.340 -3.254", "H 2.753 -1.007 0.739", "H 0.786 1.801 0.285", "H -0.276 2.776 0.982", "H -1.593 -2.640 0.021", "H -1.498 1.741 -1.315", "H -2.716 0.738 -1.273", "H -3.236 -1.643 1.219", "H 2.778 -0.214 2.851", "H 1.406 -0.854 2.495", "H 0.475 2.126 -1.804", "H -0.333 3.430 -2.157", "H -0.038 -1.667 -0.460", "H -0.496 -3.745 0.228"], "saddle 4": ["O 2.945 -0.521 -0.702", "Si 1.921 0.509 -1.449", "O 2.109 2.077 -1.059", "O 2.248 0.452 -3.060", "O 0.405 0.014 -1.055", "Sc -0.926 1.227 1.090", "O -1.688 1.519 -0.825", "O -1.990 -0.733 0.951", "O 0.428 2.725 0.800", "F 0.302 0.229 2.309", "F -2.179 2.048 2.295", "O 1.885 -1.656 1.504", "O -3.601 -0.244 -1.226", "O -0.426 -2.931 0.698", "H 2.626 -0.953 0.133", "H 1.486 2.400 -0.319", "H 2.380 -0.420 -3.459", "H -1.680 2.414 -1.193", "H -1.441 -1.558 0.876", "H 0.927 3.007 1.580", "H -0.379 0.593 -1.286", "H -2.637 -0.758 0.205", "H 2.459 -1.992 2.208", "H 1.345 -0.923 1.906", "H -2.931 0.501 -1.221", "H -3.389 -0.773 -2.010", "H -0.657 -3.647 1.309", "H 0.456 -2.609 1.001"], "the products' complex": ["O 1.368 2.218 -0.361", "Si 1.801 2.065 1.207", "O 2.815 0.784 1.399", "O 2.591 3.418 1.696", "O 0.506 1.959 2.194", "Sc -0.360 -1.377 0.118", "O -0.886 -0.206 1.745", "O -0.209 0.304 -1.131", "O 0.006 -2.629 -1.750", "F -0.757 -3.094 0.991", "F 1.596 -1.352 0.464", "O 0.977 -0.647 -3.302", "O -3.295 0.665 0.993", "O -2.523 -1.370 -0.609", "H 0.747 1.490 -0.706", "H 2.456 -0.072 1.056", "H 3.386 3.682 1.210", "H -0.987 -0.679 2.584", "H -1.041 0.709 -1.411", "H 0.528 -3.439 -1.649", "H 0.461 -2.082 -2.443", "H -2.994 -0.635 -0.132", "H 0.576 -0.164 -2.518", "H 1.932 -0.499 -3.233", "H -2.389 0.455 1.362", "H -3.212 1.542 0.589", "H -3.030 -2.176 -0.423", "H -0.063 1.132 2.061"]}, "run_times": ["search by a learned potential (OrbMol-v2) plus a model of solvation (28 atoms): 821 s on 32 vCPUs (AMD EPYC).", "convergence of saddles, with the descents to their ends, by B3LYP-D4 in C-PCM water, in PySCF, 8 runs (28 atoms): 574 to 1,028 s each on 16 vCPUs (AMD EPYC, Intel Xeon).", "relaxation of the lowest candidates by B3LYP-D4 in C-PCM water, in PySCF, 5 runs (28 atoms): 499 to 691 s each on 16 vCPUs (AMD EPYC, Intel Xeon).", "search by a learned potential (OrbMol-v2) plus a model of solvation, 5 runs (12 to 28 atoms): 138 to 2,109 s each on 16 vCPUs (AMD EPYC).", "vibrations by B3LYP-D4 in C-PCM water, in PySCF, 10 runs (28 atoms): 693 to 1,134 s each on 32 vCPUs (AMD EPYC, Intel Xeon).", "def2-TZVPD single points in PySCF, in four functionals in SMD water, and in ωB97M-V also in C-PCM and a vacuum, 12 runs (28 atoms): 575 to 1,071 s each on 8 vCPUs (AMD EPYC, Intel Xeon).", "relaxation of the lowest candidates by B3LYP-D4 in C-PCM water, in PySCF (16 atoms): 270 s on 8 vCPUs (Intel Xeon).", "vibrations by B3LYP-D4 in C-PCM water, in PySCF (16 atoms): 265 s on 16 vCPUs (Intel Xeon).", "relaxation of the lowest candidates by B3LYP-D4 in C-PCM water, in PySCF, 7 runs (2 to 12 atoms): 12 to 130 s each on 4 vCPUs (AMD EPYC, Intel Xeon).", "vibrations by B3LYP-D4 in C-PCM water, in PySCF, 6 runs (2 to 12 atoms): 7 to 189 s each on 4 vCPUs (AMD EPYC, Intel Xeon).", "def2-TZVPD single points in PySCF, in four functionals in SMD water, and in ωB97M-V also in C-PCM and a vacuum, 6 runs (2 to 16 atoms): 11 to 438 s each on 4 vCPUs (AMD EPYC, Intel Xeon).", "search by a learned potential (OrbMol-v2) plus a model of solvation, 3 runs (2 to 9 atoms): 11 to 259 s each on 4 vCPUs (AMD EPYC)."]}